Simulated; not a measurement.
{"formula": "V2BC", "space_group": "Cmcm", "property": "relaxed structure and formation energy", "method": {"name": "r²SCAN", "program": "dft", "known_error": "On alloys and other crystals with few anions or none in our tests, it missed measured formation enthalpies by 0.05 eV per atom and volumes by 1.5% on average. Its competing phases and elements may have used any of our builds. Put on one zero, their energies agreed within 0.13 meV per atom in nine of ten, but about one magnetic run in fifty ended in another state."}, "notes": ["A learned potential took the relaxation's first steps, and DFT finished it. No distortion of lower symmetry was looked for, except any that an order of spins or orbitals brings, so the crystal may be unstable against one.", "The hull is built from a list of measured and predicted phases of these elements, in the same method. Most of those were relaxed by a learned potential and then loosely by DFT, which in a few left the potential's cell as it was.", "In our tests the cohesive energies of 22 transition metals missed by 0.4 eV per atom on average, and a compound carries its elements' errors in proportion.", "The states at the Fermi level are averaged over about 0.1 eV.", "A label such as V1 counts that element's sites, in the structure's order.", "The formation energy is relative to bcc V, α-rhombohedral B and graphite.", "Our list of phases has no other structure of this formula, so none was compared."], "values": {"formation_energy_eV_per_atom": -0.718, "energy_above_hull_meV_per_atom": 46, "cohesive_energy_eV_per_atom": 6.51, "band_gap_eV": 0.0, "states_at_fermi_level_per_eV_per_atom": 0.49, "unenhanced_sommerfeld_coefficient_mJ_per_K2_per_mol_of_atoms": 1.16, "density_g_per_cm3": 5.69, "volume_Å3_per_atom": 9.09, "magnetic_order": "none", "dimensions_of_bonding": 3, "is_polar": false, "nearest_neighbours_Å": {"B–B": 1.77, "V–C": 1.94}, "neighbours": {"V1": "1 C at 1.94 Å, 6 B (4 at 2.21 and 2 at 2.25 Å) and 10 V at 2.79 to 2.99 Å", "V2": "5 C (1 at 1.99 and 4 at 2.10 Å), 1 B at 2.67 Å and 12 V at 2.86 to 2.99 Å [VC₅B octahedron, uneven bonds]", "B": "2 B at 1.77 Å (112° apart) and 6 V (4 at 2.21 and 2 at 2.25 Å)", "C": "6 V (1 at 1.94, 1 at 1.99 and 4 at 2.10 Å)"}, "lowest_mixture_of_other_formulas": [{"formula": "V6C5", "space_group": "P3_112", "share_of_atoms": 0.55, "formation_energy_eV_per_atom": -0.662, "structure_is_from": "the Materials Project"}, {"formula": "V3B4", "space_group": "P-4m2", "share_of_atoms": 0.35, "formation_energy_eV_per_atom": -0.882, "structure_is_from": "our own calculations"}, {"formula": "VB", "space_group": "Cmcm", "share_of_atoms": 0.1, "formation_energy_eV_per_atom": -0.917, "structure_is_from": "the Materials Project"}], "energy_above_that_mixture_meV_per_atom": 46}, "structure": {"cell": {"a": 2.988, "b": 16.55, "c": 2.942}, "sites": [["V", "4c", 0, 0.0715, 0.25], ["V", "4c", 0, 0.309, 0.25], ["B", "4c", 0, 0.4702, 0.25], ["C", "4c", 0, 0.189, 0.25]], "relaxed_in": "r²SCAN", "before_relaxation": {"source": "a calculated one from the Alexandria database", "space_group": "Cmcm", "cell": {"a": 2.998, "b": 16.695, "c": 2.953}, "sites": [["V", "4c", 0, 0.0716, 0.25], ["V", "4c", 0, 0.309, 0.25], ["B", "4c", 0, 0.4709, 0.25], ["C", "4c", 0, 0.1891, 0.25]]}}, "notes_on_the_results": {"notes": ["Through its 1 C, V1 shares corners with 5 V (V–C–V 91 to 180°). Through its 5 C, V2 shares edges with 8 V, and corners with 9 V (V–C–V 91 to 180°). That count leaves out B.", "The relaxed crystal is itself among the listed phases, one from Alexandria.", "No lower state came from starting with parallel or opposed spins."]}, "run_times": {"relaxation_and_ground_state": ["The learned potential PET-OMat, first guess at the structure, which DFT may not use (8 atoms): 10 s on 4 vCPUs (AMD EPYC).", "r²SCAN single point, 9 runs: from 6 s (8 atoms, 120 k-points, spin-polarised) to 21 s (8 atoms, 1,152 k-points) on 4 vCPUs, summing to 2.0 min.", "r²SCAN single point (8 atoms, 480 k-points, spin-polarised, light settings): 6 s on 16 vCPUs (AMD EPYC).", "r²SCAN single point (16 atoms, 240 k-points, spin-polarised, light settings): 3 s on one H100 GPU.", "r²SCAN relaxation (8 atoms, 560 k-points, 5 steps): 12 s on 4 vCPUs (Intel Xeon 6975P-C).", "r²SCAN single point with band energies (8 atoms, 640 k-points, bands at 490 k-points): 19 s on 4 vCPUs (Intel Xeon 6975P-C).", "Together these used 12 vCPU-minutes and 3 s of an H100."]}}